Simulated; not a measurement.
{"material": "P4/mmm TiAl(101) on P6/mmm SrAg₅(0001)", "family": "joints between two conductors", "design": {"substrate": "SrAg5", "film": "TiAl", "fit": 1}, "method": "One abrupt interface between two stoichiometric slabs in vacuum, at 0 K, with the film strained to the substrate. Indices are on the axes of each space group's standard setting. Each crystal was relaxed beforehand in r²SCAN+rVV10 in VASP. The learned potential PET-MAD ranked its faces and endings, and with D3 chose the arrangement, and but for magnetic metals and some other magnets set the film's thinning and inner displacements and each slab's far face, which DFT holds as they are. r²SCAN+rVV10 in our DFT code (PAW, 480 eV, dipole correction) relaxed up to 6 Å on each side of the interface, and the same atoms of each slab alone, for up to three pairs of endings. The values are those of the pair with the highest work of separation less the cost of its two cuts, which is the potential's less what the bare slabs gain in DFT.", "check_against_measurements": {"summary": "The works were compared with published values for 30 pairs. The 6 pairs of solid elements, whose values rest on estimated surface energies, were 0.27 J/m² off (root mean square), but the 24 of a metal on a carbide, nitride or boride, mostly measured as liquid drops and then raised by 28% (the median by which the solid metals' calculated surface energies exceed their liquids' measured surface tensions), were 1.3 J/m² too high on average, and their differences hardly beat predicting none (1.15 against 1.26 J/m²). The work functions of 41 faces, nearly all of elements, were 0.31 eV off, and 0.11 eV too low on average. Works between other compounds, and the distance, are unchecked. About a fifth of the library was added after this comparison: most of its magnets, ordered alloys and semimetals, every crystal of over 24 atoms, and those with Pr, Nd or a noble gas.", "properties": {"work of separation": {"bar": "missed, with an error in a change of 1.18 J/m², against a bar of 0.45 and 1.44 for predicting no change", "least_change_taken_as_resolved": "1.45 J/m²"}, "contact potential": {"bar": "missed, with an error in a change of 0.41 eV, against a bar of 0.30 and 0.82 for predicting no change", "least_change_taken_as_resolved": "0.45 eV"}}}, "warnings": ["Nothing tests how far the two crystals would react in time, or whether this interface could be grown. Other faces, endings or oxygen contents can give very different values."], "substrate": {"formula": "SrAg5", "space_group": "P6/mmm", "lattice_lengths_A": [5.697, 5.697, 4.548], "face": "(0001)", "cells_in_the_ending": 1, "outer_planes_before_relaxing": "Ag₃, SrAg₂ at 2.3 Å", "on_the_relaxed_bare_face": "each element's outermost atom lies at a depth of 0.0 Å for Ag and 2.1 Å for Sr", "bare_work_function_eV": 4.18}, "film": {"formula": "TiAl", "space_group": "P4/mmm", "lattice_lengths_A": [2.806, 2.806, 4.061], "face": "(101)", "cells_in_the_ending": 1, "outer_planes_before_relaxing": "TiAl, TiAl at 2.3 Å", "on_the_relaxed_bare_face": "each element's outermost atom lies at a depth of 0.0 Å for Al and 0.1 Å for Ti", "note": "The lattice lengths are the unstrained crystal's, and the bare levels the strained film's.", "bare_work_function_eV": 4.42}, "fit": "2 cells of TiAl(101) on 1 of SrAg₅(0001), with [1-1-1] along [11-20], in 28.1 Å² and 38 atoms; the film is strained by +1.5% and −0.1% in the plane and −0.2% along its normal", "values": {"work_of_separation_J_per_m2": 2.55, "shortest_distance_across_A": 2.72, "contact_potential_eV": 0.24}, "standard_errors": {}, "definitions": {"work_of_separation_J_per_m2": "The energy to part the interface into two relaxed slabs, with the film still strained.", "shortest_distance_across_A": "The shortest distance between an atom of the substrate and one of the film.", "contact_potential_eV": "The film's work function less the substrate's, on the bare faces that join."}, "search": ["the learned potential PET-MAD, with D3's dispersion, relaxed 32 placings of 2 pairs of endings, and has a work of separation of 2.68 J/m² for this one", "SrAg₅ ends, before relaxing and in one cell of its face, in Ag₃, SrAg₂ at 2.3 Å", "TiAl ends, before relaxing and in one cell of its face, in TiAl, TiAl at 2.3 Å", "TiAl's (101) is (111) on the fcc-like axes that are often used for it"], "other_endings": ["in the same DFT with SrAg₅ ending in SrAg₂, Ag₃ at 2.3 Å, which ranks 0.18 J/m² behind: contact potential +0.73 eV and work of separation 2.37 J/m², with a bare work function of 3.68 eV for SrAg₅ and Al–Ag nearest across (its joined cell's furthest atom, of Sr, moved 0.47 Å)"], "bonding": "shortest distance across 2.72 Å (Al–Ag, the film's atom first); contacts within 1.17 times their covalent radii and 0.7 Å of both atoms' shortest: Al–Ag 14.2 per nm² at 2.72–2.79 Å, Ti–Ag 17.8 per nm² at 2.83–2.86 Å", "structure": {"cell_A": [[5.697, 0.0, 0.0], [-2.848, 4.934, 0.0], [0.0, 0.0, 36.0]], "symbols": "Sr Ag Ag Ag Ag Ag Sr Ag Ag Ag Ag Ag Sr Ag Ag Ag Ag Ag Ti Al Ti Al Ti Al Ti Al Ti Al Ti Al Ti Al Ti Al Ti Al Ti Al", "substrate_atoms": 18, "positions_from_the_learned_potential_A": [[0.0, 0.0, 6.79], [-0.0, 3.29, 6.55], [2.85, 1.65, 6.55], [4.27, 2.47, 8.86], [-0.0, 4.93, 8.86], [1.42, 2.47, 8.86], [0.0, 0.0, 11.14], [-0.0, 3.29, 11.14], [2.85, 1.64, 11.14], [4.27, 2.47, 13.4], [-0.0, 4.93, 13.42], [1.42, 2.47, 13.42], [0.01, 0.01, 15.91], [-0.02, 3.28, 15.67], [2.87, 1.66, 15.67], [4.27, 2.46, 17.99], [-0.01, 4.93, 17.93], [1.42, 2.47, 17.93], [2.7, 1.57, 29.33], [-1.59, 4.02, 29.45], [-0.1, 3.24, 27.06], [2.74, 3.24, 27.09], [4.2, 2.43, 24.78], [1.36, 2.43, 24.78], [2.82, 1.63, 22.49], [-1.45, 4.1, 22.5], [-0.0, 3.29, 20.27], [2.85, 3.32, 20.17], [1.27, 4.03, 29.33], [-0.16, 1.56, 29.45], [1.32, 0.77, 27.06], [4.17, 0.77, 27.09], [2.78, 4.9, 24.78], [-0.07, 4.9, 24.78], [1.39, 4.1, 22.49], [-0.03, 1.63, 22.5], [1.43, 0.83, 20.25], [4.29, 0.81, 20.17]], "relaxed_positions_A": [[0.0, 0.0, 6.79], [-0.0, 3.29, 6.55], [2.85, 1.65, 6.55], [4.27, 2.47, 8.86], [-0.0, 4.93, 8.86], [1.42, 2.47, 8.86], [0.0, 0.0, 11.14], [0.0, 3.29, 11.14], [2.85, 1.64, 11.14], [4.27, 2.46, 13.4], [-0.01, 4.93, 13.42], [1.41, 2.46, 13.41], [0.0, 0.01, 15.95], [-0.02, 3.27, 15.66], [2.86, 1.66, 15.66], [4.26, 2.47, 18.0], [-0.02, 4.93, 17.94], [1.4, 2.46, 17.93], [2.69, 1.56, 29.34], [-1.6, 4.02, 29.47], [-0.12, 3.23, 27.08], [2.73, 3.23, 27.1], [4.19, 2.43, 24.8], [1.34, 2.43, 24.8], [2.84, 1.64, 22.48], [-1.44, 4.1, 22.51], [0.0, 3.29, 20.29], [2.85, 3.31, 20.16], [1.26, 4.02, 29.34], [-0.17, 1.55, 29.47], [1.31, 0.76, 27.08], [4.16, 0.76, 27.1], [2.77, 4.89, 24.8], [-0.08, 4.89, 24.8], [1.42, 4.11, 22.49], [-0.02, 1.63, 22.51], [1.43, 0.82, 20.25], [4.29, 0.81, 20.16]], "largest_force_eV_per_A": 0.042}, "run_times": ["structure search with the learned potential PET-MAD and D3 (38 atoms): 115 s on 16 vCPUs (AMD EPYC).", "r²SCAN+rVV10 relaxation of a slab in our DFT code, 5 runs (18 to 38 atoms): 19 to 74 s each on 16 vCPUs (AMD EPYC, Intel Xeon).", "r²SCAN+rVV10 single point of a slab in our DFT code, 5 runs (18 to 38 atoms): 33 to 150 s each on 16 vCPUs (AMD EPYC, Intel Xeon)."]}